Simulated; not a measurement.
{"formula": "NaLaOsO6", "space_group": "P312", "property": "refractive index and optical absorption", "method": {"name": "r²SCAN by independent particles, moved to HSE06's gap, without excitons, local fields, phonons or spin–orbit coupling", "program": "dft", "known_error": "In our tests on 54 crystals with direct gaps over 1.2 eV, it missed the refractive index measured below the gap by 3% on average, while Abbe numbers were about a quarter too high, and absorption near the edge was often only half the measured."}, "notes": ["If p, d or f levels of Os form a band edge, spin–orbit coupling mixes them, which can brighten a weak or forbidden transition, though not one that parity forbids, and can shrink the spread between polarisations. r²SCAN misplaces the f levels of La, so the transitions from or to them are unreliable.", "The onsets share the error of HSE06's gap. In our tests on 13 compounds of Ru, Rh or Os without moments, to which it gave under 2.3 eV, HSE06's gap was always wider than the measured one, by 0.35 eV on average.", "The remaining notes are on the crystal's structure and ground state.", "The gap in r²SCAN is typically 20 to 30% too narrow, by our tests."], "caution": "Some of these results are doubtful; see the notes after them.", "structure": {"cell": {"a": 5.463, "c": 4.965}, "sites": [["Na", "1a", 0, 0, 0], ["La", "1d", "1/3", "2/3", 0.5], ["Os", "1e", "2/3", "1/3", 0], ["O", "6l", 0.3942, 0.0537, 0.7858]], "relaxed_in": "r²SCAN", "starting_structure": "a calculated one from the Alexandria database"}, "values": {"refractive_index_at_long_wavelengths": 2.5, "electronic_permittivity": 6.27, "refractive_index_at_589_nm": 2.92, "refractive_index_at_589_nm_by_polarisation": {"across c": 2.81, "along c": 3.13}, "birefringence_at_long_wavelengths": 0.114, "birefringence_at_589_nm": 0.315, "abbe_number": null, "onset_of_direct_absorption_at_1_per_μm_eV": 2.34, "onset_above_band_gap_eV": 0.16, "onset_of_direct_absorption_at_10_per_μm_eV": 2.59, "direct_absorption_at_589_nm_per_μm": 0, "efficiency_of_an_ideal_solar_cell_0.5_μm_thick_by_direct_absorption_percent": 15.5}, "ground_state": {"method": "r²SCAN", "program": "dft", "energy_above_hull_meV_per_atom": 62, "magnetic_order": "none"}, "notes_on_the_results": {"notes": ["Every transition is moved up by 0.86 eV, which makes the least direct gap 2.21 eV, as in HSE06. The band gap in HSE06 is 2.18 eV, and without phonons nothing is absorbed between the two.", "The transition across r²SCAN's least direct gap, at Γ, is weak: its Kane energy 2|p|²/m is 0.08 eV, as a mean over polarisations (0.00 across c and 0.25 along c). The first transition at that point whose mean Kane energy is 1 eV or more lies 0.69 eV higher.", "Some polarisation reaches 1 per μm at 2.24 eV, and at 2.55 eV all of them do, a spread of 0.30 eV. By axis, it is first reached at 2.55 eV across c and 2.24 eV along c.", "Up to 9 eV, the mean ε₂, smoothed by 0.1 eV, has peaks of 15 at 3.7 eV, 2.2 at 5.0 eV and 1.0 at 6.7 eV.", "The mean index rises by 0.7326 from 656 to 486 nm, for an Abbe number of 2.6, which doesn't count, since the crystal absorbs at or near those wavelengths.", "Sunlight (AM1.5G) offers 10.9 mA/cm² above the band gap of 2.18 eV, of which a film 500 nm thick on a mirror, with no reflection at its front, absorbs 9.0. With only the radiative loss of a perfect absorber with that gap, a film's efficiency would be 15.5%.", "Spin–orbit coupling, which is left out, narrows the least direct gap by 0.06 eV, and may move the onsets by as much."]}, "run_times": {"this_property": ["HSE06 single point with band energies (9 atoms, 150 k-points, bands at 4 k-points): 36 s on 16 vCPUs (Intel Xeon).", "r²SCAN single point with independent-particle optics (9 atoms, 150 k-points, 81 bands, k·p interpolation between the k-points): 47 s on 4 vCPUs (Intel Xeon).", "r²SCAN single point with independent-particle optics (9 atoms, 150 k-points, 1 k-point for the optics, 30 empty bands): 20 s on 4 vCPUs (Intel Xeon).", "Together these used 14 vCPU-minutes."]}}